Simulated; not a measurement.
{"formula": "Hf3Pd4As4", "space_group": "Pm", "property": "electric field gradients and quadrupole couplings", "method": {"name": "r²SCAN", "program": "dft", "known_error": "In our tests on 74 crystals, 83 quadrupole couplings of various elements lay typically 10% from the measured ones, and within 25% four times in five, though small ones can be far off."}, "notes": ["The gradients are for atoms at rest. Vzz is the tensor's principal value of largest size. A coupling is the size of eQVzz/h, for the isotope's tabulated quadrupole moment Q (Stone, IAEA, INDC(NDS)-0833, 2021). A site's number counts its element's sites in the structure's order.", "Spin–orbit coupling is left out, which can move the gradients at and beside Hf. In our tests it moved some heavy elements' by next to nothing, and Bi's in Bi₂Se₃ by over half."], "caution": "Some of these results are doubtful; see the notes after them.", "values": {"sites": {"Hf1": {"Vzz_1e21_V_per_m2": -8.37, "asymmetry": 0.22, "isotope": "177Hf", "quadrupole_coupling_size_MHz": 682, "highest_NQR_line_MHz": 145}, "Hf2": {"Vzz_1e21_V_per_m2": -7.8, "asymmetry": 0.06, "isotope": "177Hf", "quadrupole_coupling_size_MHz": 636, "highest_NQR_line_MHz": 136}, "Hf3": {"Vzz_1e21_V_per_m2": 11.0, "asymmetry": 0.72, "isotope": "177Hf", "quadrupole_coupling_size_MHz": 898, "highest_NQR_line_MHz": 182}, "Pd1": {"Vzz_1e21_V_per_m2": null}, "Pd2": {"Vzz_1e21_V_per_m2": null}, "Pd3": {"Vzz_1e21_V_per_m2": null}, "Pd4": {"Vzz_1e21_V_per_m2": null}, "As1": {"Vzz_1e21_V_per_m2": 3.04, "asymmetry": 0.56, "Vzz_axis": "at 45° to its shortest bond (to Pd)", "isotope": "75As", "quadrupole_coupling_size_MHz": 22.8, "highest_NQR_line_MHz": 12.0}, "As2": {"Vzz_1e21_V_per_m2": -14.7, "asymmetry": 0.94, "Vzz_axis": "towards a neighbouring Hf", "isotope": "75As", "quadrupole_coupling_size_MHz": 110, "highest_NQR_line_MHz": 62.7}, "As3": {"Vzz_1e21_V_per_m2": 11.9, "asymmetry": 0.11, "Vzz_axis": "towards a neighbouring Pd", "isotope": "75As", "quadrupole_coupling_size_MHz": 89.7, "highest_NQR_line_MHz": 44.9}, "As4": {"Vzz_1e21_V_per_m2": 5.97, "asymmetry": 0.42, "Vzz_axis": "at 14° to its shortest bond (to Pd)", "isotope": "75As", "quadrupole_coupling_size_MHz": 44.9, "highest_NQR_line_MHz": 23.1}}}, "structure": {"cell": {"a": 6.593, "b": 3.894, "c": 7.689, "beta": 90.56}, "sites": [["Hf", "1a", 0, 0, 0], ["Hf", "1a", 0.4949, 0, 0.1302], ["Hf", "1b", 0.5782, 0.5, 0.5094], ["Pd", "1a", 0.4103, 0, 0.7562], ["Pd", "1a", 0.8945, 0, 0.3808], ["Pd", "1b", 0.1898, 0.5, 0.2571], ["Pd", "1b", 0.6767, 0.5, 0.8796], ["As", "1a", 0.2965, 0, 0.445], ["As", "1a", 0.818, 0, 0.6942], ["As", "1b", 0.27, 0.5, 0.9343], ["As", "1b", 0.7831, 0.5, 0.1934]], "relaxed_in": "r²SCAN", "starting_structure": "a calculated one from the Open Quantum Materials Database"}, "ground_state": {"method": "r²SCAN", "program": "dft", "energy_above_hull_meV_per_atom": 0, "magnetic_order": "none"}, "notes_on_the_results": {"notes": ["In 10²¹ V/m², Vzz comes out as −3.62 (asymmetry 0.04) at Pd1, −3.31 (asymmetry 0.24) at Pd2, +1.72 (asymmetry 0.29) at Pd3 and +3.66 (asymmetry 0.19) at Pd4. That isn't given as a value, since it's what is left of large parts that cancel, on which our codes have disagreed.", "By Löwdin's projections, As2's p orbital along the axis of Vzz holds 1.35 electrons, and the two across it 1.20 each on average; As3's p orbital along the axis of Vzz holds 1.19 electrons, and the two across it 1.30 each on average; As4's p orbital along the axis of Vzz holds 1.26 electrons, and the two across it 1.30 each on average. These counts move charge from anions to cations, so they compare only between sites with like neighbours, and to about 0.03 electron. In our tests an imbalance of under 0.2 electron followed the gradient poorly.", "At Hf1, Hf2 and Hf3, a coarser mesh of k-points may change the gradient by up to a quarter, or by 0.04 × 10²¹ V/m² where it is small.", "Where the asymmetry is near 1, Vzz's sign and axis say little."]}, "run_times": {"this_property": ["r²SCAN single point with electric field gradients, 2 runs (11 atoms): 29 s (450 k-points) and 63 s (924 k-points) on 16 vCPUs (AMD EPYC).", "r²SCAN single point (11 atoms, 450 k-points): 36 s on 16 vCPUs (AMD EPYC).", "Together these used 34 vCPU-minutes."]}}